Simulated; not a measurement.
{"material": "amorphous SiO₂/largely crystalline HfO₂ with an oxide layer of 50% Po and 50% Y, at 3.6×10¹⁴ cations/cm²", "family": "thinner and thicker dipole layers between amorphous silica and largely crystalline hafnia", "design": {"dopant": "Y", "codopant": "Po", "share": 50, "cations": 4}, "added_cations_1e14_per_cm2": {"Po": 1.81, "Y": 1.81}, "method": "Learned potentials made this structure. NEP89 quenched the two films, and PET-MAD relaxed them, and then, with every mass set to 25 u, melted the middle of the stack at 5000 K, held it at 3200 K for 4.5 ps, cooled it to 1400 K in 9 ps and then to 100 K, and relaxed it. r²SCAN at 500 eV (PAW, Γ point, dipole correction) then relaxed it for up to 12 steps, towards 0.12 eV/Å. Atoms tagged 0 stayed where the potentials put them, and those tagged 2 moved as one body. The undoped stacks' and crystalline oxides' values were calculated beforehand in the DFT code, with the same PAW files. A threshold shift is the vacuum step of a blank, which is the same stack with a layer of HfO₂, less this stack's. The blank's layer has as many cations as this one. What HSE06 adds to the blank is taken from a blank with eight. No cell was tested for whether bonds still join the silica to the hafnia.", "check_against_measurements": "At this dose the method failed its check. With La, Al and Y, mean shifts from the blank were 0.165 V off, where predicting no shift gives 0.166, though the three came out in the measured order. From the stack with no layer, which wasn't the check's zero, they were 0.05 V off. The measured values were interpolated or scaled from other doses, and the other elements and quantities are unchecked at this one. No measured shift was compared for Po. Measured with Y alone, in other stacks: −0.14 V for 0.1 nm of its oxide, and −0.22 V for 0.7 nm (Zheng et al., IEEE Transactions on Electron Devices, 2022).", "limits": "There is no silicon channel, gate metal or fixed charge, and the layer was put at the interface by hand. The potentials have no explicit long-range electrostatics. PET-MAD's energies favour large dipoles more than r²SCAN's do, so it probably exaggerates differences between layers. The slab's free faces can set its gap. The melt's height is fixed by an assumed volume for each oxide, which the added thickness mostly repeats.", "note": "This is one small glass. Its step scatters from glass to glass by 0.6 to 1.2 V, depending on the layer, so only the mean of many is a prediction. A state's shares are as the DFT code divides it among the atoms, and another division would give other shares.", "zero_of_the_shifts": "The blank only adds HfO₂ to HfO₂, which should shift nothing, yet its vacuum step lies 0.21 ± 0.05 V from that of the stack with no layer, for an unknown cause. So the zero of these shifts is unsure by about that much, and those from the blank were mostly more negative than the measured ones.", "threshold_shift_of_all_cells_V": {"mean": -0.517, "standard_error": 0.073, "cells": 127, "mean_from_the_stack_with_no_layer": -0.297}, "r2SCAN": {"vacuum_step_hafnia_less_silica_eV": -0.618, "slab_gap_eV": 3.468, "highest_filled_state_shares": {"O": 0.95, "Si": 0.0, "Hf": 0.04, "Po": 0.0, "Y": 0.0}, "lowest_empty_state_shares": {"O": 0.48, "Si": 0.02, "Hf": 0.05, "Po": 0.45, "Y": 0.0}, "threshold_shift_V": 0.105, "largest_force_left_eV_per_angstrom": 0.11, "dopants": {"Po": {"effective_coordination_number": 3.66, "oxygen_bond_angstrom": 2.107, "share_of_its_oxygens_on_Si": 0.44, "share_of_its_oxygens_on_Hf": 0.67}, "Y": {"effective_coordination_number": 5.58, "oxygen_bond_angstrom": 2.29, "share_of_its_oxygens_on_Si": 0.6, "share_of_its_oxygens_on_Hf": 0.4}}, "Si_O_Si_bridges": 43, "oxygens_on_one_Si": 11, "O_O_bonds": 0}, "structure_from_the_learned_potentials": {"cell_angstrom": [10.5, 10.5, 28.0], "elements": "O O O Si O O Si O O Si Si Si O O Si Si O Si O Si O Si Si Si O O Si O Si O O O Si Si O O Si O O Si O O Si O O O O O O O O O O Si O Si Si O O Si O O O O O O O O Si O O O O Hf Hf O O O O O O O O Hf Hf O O Hf O O O Hf O O O O Hf Hf O O O O Hf O Hf O O O Hf O Hf Hf O O O O O Hf Hf Hf O O O Hf Hf O O Hf O Hf O O O Hf O Hf O O O O Hf O Hf O O O Po O Po O Y O O O Y", "tags": "01101111001111000100001000001101110101111011110100001100111001111000101021211221222121121211111111222211122221221211122112212211122222112112221111111111111", "positions_angstrom": [[9.99, 1.163, 5.421], [6.503, 1.509, 10.602], [1.425, 8.695, 15.112], [6.334, 0.602, 7.211], [10.394, 8.491, 9.354], [7.706, 5.959, 14.162], [5.662, 6.539, 11.186], [0.407, 9.355, 11.625], [8.33, 4.993, 7.914], [7.31, 4.896, 9.178], [10.42, 1.746, 9.314], [4.138, 8.796, 9.816], [8.285, 10.04, 11.156], [0.24, 2.915, 10.38], [10.016, 8.405, 7.802], [2.273, 7.023, 7.031], [2.165, 5.665, 6.133], [7.593, 7.463, 13.561], [5.89, 4.426, 8.497], [10.462, 2.546, 6.21], [2.137, 4.033, 8.202], [7.879, 7.685, 5.988], [3.828, 3.926, 11.815], [8.198, 4.75, 6.297], [9.816, 9.944, 7.301], [5.176, 10.099, 6.659], [4.969, 8.501, 6.881], [7.59, 0.715, 6.193], [5.038, 1.134, 11.195], [6.726, 6.193, 10.024], [8.616, 7.689, 7.425], [4.067, 2.458, 11.058], [10.016, 4.335, 10.732], [9.395, 9.489, 12.273], [2.608, 6.528, 8.556], [8.425, 4.314, 10.271], [9.007, 10.452, 5.976], [2.612, 4.198, 13.028], [2.952, 4.73, 10.604], [7.653, 0.547, 10.001], [4.778, 3.344, 13.339], [3.49, 7.952, 6.437], [2.868, 7.963, 15.352], [8.879, 7.99, 12.706], [8.87, 1.44, 9.531], [7.307, 2.482, 13.874], [8.546, 9.016, 5.224], [10.133, 4.615, 12.342], [6.987, 0.029, 8.576], [0.841, 7.789, 7.08], [8.214, 6.169, 5.454], [1.482, 3.083, 5.85], [4.493, 7.584, 10.824], [5.771, 2.077, 13.784], [6.249, 7.796, 6.143], [5.566, 3.624, 7.098], [2.053, 5.176, 9.356], [6.31, 7.191, 12.533], [0.89, 0.487, 9.604], [2.477, 4.132, 6.618], [10.492, 2.224, 7.793], [8.293, 2.5, 16.804], [4.592, 10.267, 10.401], [2.5, 8.948, 9.809], [5.016, 5.163, 11.824], [5.664, 2.043, 7.411], [4.088, 3.887, 6.47], [4.992, 8.235, 8.47], [0.98, 9.45, 10.107], [6.736, 4.058, 6.05], [0.505, 5.398, 9.911], [9.41, 3.754, 5.867], [3.538, 0.31, 20.762], [8.575, 0.423, 18.39], [2.125, 5.566, 21.247], [2.727, 3.839, 17.073], [2.33, 9.076, 19.153], [8.746, 2.068, 22.726], [8.748, 9.064, 22.728], [2.31, 5.606, 19.042], [1.01, 0.317, 20.962], [6.261, 3.818, 20.962], [0.688, 9.068, 22.774], [6.433, 5.605, 17.21], [10.042, 0.316, 22.354], [0.689, 2.181, 15.573], [10.476, 6.897, 17.872], [2.126, 9.066, 21.247], [8.414, 5.06, 16.946], [8.747, 5.568, 22.729], [6.922, 0.096, 17.057], [8.667, 3.66, 18.524], [7.406, 1.989, 19.103], [6.242, 4.191, 15.653], [7.706, 5.544, 19.191], [5.942, 3.797, 18.082], [3.539, 7.429, 18.639], [6.287, 2.1, 16.948], [8.789, 7.311, 20.769], [3.496, 9.064, 22.72], [8.79, 0.312, 20.771], [0.687, 2.067, 22.775], [0.491, 10.467, 15.097], [2.645, 7.122, 16.801], [1.236, 5.529, 17.223], [6.262, 0.319, 20.961], [3.536, 3.814, 20.764], [1.008, 3.816, 20.959], [4.789, 7.316, 22.349], [0.118, 3.977, 17.868], [7.378, 9.068, 21.254], [2.124, 2.068, 21.246], [8.176, 9.114, 19.149], [5.935, 2.067, 22.775], [4.681, 1.788, 18.222], [7.246, 7.556, 17.337], [9.886, 1.913, 18.993], [4.789, 0.316, 22.347], [10.042, 3.816, 22.353], [0.835, 2.048, 17.683], [2.287, 1.997, 19.136], [1.011, 7.316, 20.961], [6.263, 7.318, 20.964], [3.966, 3.857, 18.661], [4.789, 3.816, 22.348], [5.936, 5.566, 22.776], [5.177, 1.607, 15.27], [5.976, 8.792, 16.255], [4.11, 8.976, 15.436], [7.376, 2.068, 21.254], [3.494, 2.065, 22.717], [3.496, 5.568, 22.718], [0.689, 5.565, 22.773], [10.042, 7.316, 22.353], [4.803, 5.846, 18.559], [8.726, 7.244, 18.628], [3.538, 7.312, 20.762], [4.692, 9.054, 18.096], [10.192, 0.23, 17.04], [8.787, 3.815, 20.771], [7.377, 5.567, 21.256], [5.936, 9.069, 22.775], [3.482, 0.215, 18.56], [5.363, 6.756, 15.938], [2.093, 0.653, 14.024], [3.104, 6.73, 14.249], [2.785, 2.174, 15.113], [5.303, 0.87, 12.774], [1.283, 5.766, 13.29], [0.662, 5.233, 15.129], [8.471, 3.999, 14.987], [9.648, 10.32, 13.647], [2.479, 0.805, 16.804], [7.115, 8.575, 14.619], [5.297, 5.517, 14.176]]}, "structure_after_r2SCAN": {"cell_angstrom": [10.5, 10.5, 28.0], "elements": "O O O Si O O Si O O Si Si Si O O Si Si O Si O Si O Si Si Si O O Si O Si O O O Si Si O O Si O O Si O O Si O O O O O O O O O O Si O Si Si O O Si O O O O O O O O Si O O O O Hf Hf O O O O O O O O Hf Hf O O Hf O O O Hf O O O O Hf Hf O O O O Hf O Hf O O O Hf O Hf Hf O O O O O Hf Hf Hf O O O Hf Hf O O Hf O Hf O O O Hf O Hf O O O O Hf O Hf O O O Po O Po O Y O O O Y", "tags": "01101111001111000100001000001101110101111011110100001100111001111000101021211221222121121211111111222211122221221211122112212211122222112112221111111111111", "positions_angstrom": [[9.99, 1.163, 5.421], [6.485, 1.552, 10.517], [1.48, 8.558, 14.8], [6.334, 0.602, 7.211], [10.377, 8.484, 9.352], [7.754, 5.862, 13.94], [5.637, 6.529, 11.072], [0.411, 9.356, 11.59], [8.33, 4.993, 7.914], [7.31, 4.896, 9.178], [10.424, 1.738, 9.308], [4.108, 8.786, 9.775], [8.251, 10.021, 11.103], [0.244, 2.913, 10.362], [10.016, 8.405, 7.802], [2.273, 7.023, 7.031], [2.165, 5.665, 6.133], [7.637, 7.369, 13.377], [5.89, 4.426, 8.497], [10.462, 2.546, 6.21], [2.137, 4.033, 8.202], [7.879, 7.685, 5.988], [3.828, 3.879, 11.694], [8.198, 4.75, 6.297], [9.816, 9.944, 7.301], [5.176, 10.099, 6.659], [4.969, 8.501, 6.881], [7.59, 0.715, 6.193], [5.0, 1.136, 11.031], [6.748, 6.244, 9.936], [8.616, 7.689, 7.425], [4.021, 2.448, 10.874], [9.99, 4.318, 10.697], [9.372, 9.428, 12.18], [2.608, 6.528, 8.556], [8.392, 4.294, 10.273], [9.007, 10.452, 5.976], [2.626, 4.093, 12.924], [2.877, 4.763, 10.594], [7.647, 0.562, 9.982], [4.82, 3.28, 13.128], [3.49, 7.952, 6.437], [2.935, 7.856, 15.066], [8.906, 7.886, 12.494], [8.875, 1.446, 9.528], [7.342, 2.367, 13.603], [8.546, 9.016, 5.224], [10.126, 4.586, 12.298], [6.987, 0.029, 8.576], [0.841, 7.789, 7.08], [8.214, 6.169, 5.454], [1.482, 3.083, 5.85], [4.453, 7.579, 10.786], [5.799, 2.002, 13.578], [6.249, 7.796, 6.143], [5.566, 3.624, 7.098], [2.007, 5.186, 9.329], [6.297, 7.143, 12.415], [0.898, 0.481, 9.569], [2.477, 4.132, 6.618], [10.492, 2.224, 7.793], [8.342, 2.4, 16.497], [4.569, 10.28, 10.24], [2.478, 8.928, 9.769], [5.025, 5.11, 11.63], [5.664, 2.043, 7.411], [4.088, 3.887, 6.47], [4.992, 8.235, 8.47], [0.974, 9.449, 10.08], [6.736, 4.058, 6.05], [0.451, 5.399, 9.858], [9.41, 3.754, 5.867], [3.56, 0.163, 20.431], [8.635, 0.286, 18.112], [2.147, 5.419, 20.916], [2.756, 3.689, 16.744], [2.353, 8.93, 18.814], [8.768, 1.921, 22.396], [8.77, 8.917, 22.397], [2.338, 5.464, 18.722], [1.032, 0.17, 20.631], [6.283, 3.671, 20.631], [0.71, 8.92, 22.443], [6.464, 5.47, 16.944], [10.064, 0.169, 22.023], [0.715, 2.093, 15.266], [10.521, 6.79, 17.558], [2.148, 8.919, 20.916], [8.462, 4.958, 16.656], [8.769, 5.421, 22.398], [6.976, -0.029, 16.785], [8.724, 3.54, 18.221], [7.445, 1.85, 18.772], [6.294, 4.08, 15.384], [7.732, 5.41, 18.871], [5.964, 3.655, 17.801], [3.584, 7.292, 18.33], [6.347, 1.98, 16.682], [8.811, 7.164, 20.439], [3.518, 8.917, 22.389], [8.812, 0.165, 20.44], [0.71, 1.92, 22.444], [0.571, 10.342, 14.87], [2.69, 6.997, 16.493], [1.268, 5.421, 16.934], [6.284, 0.172, 20.631], [3.558, 3.667, 20.433], [1.03, 3.669, 20.628], [4.811, 7.169, 22.018], [0.156, 3.863, 17.55], [7.4, 8.921, 20.924], [2.146, 1.921, 20.916], [8.229, 8.968, 18.822], [5.958, 1.92, 22.444], [4.701, 1.631, 17.896], [7.266, 7.423, 17.061], [9.934, 1.802, 18.691], [4.811, 0.169, 22.016], [10.064, 3.669, 22.022], [0.869, 1.94, 17.37], [2.32, 1.864, 18.808], [1.033, 7.169, 20.63], [6.285, 7.171, 20.633], [3.984, 3.707, 18.345], [4.811, 3.669, 22.017], [5.958, 5.419, 22.445], [5.196, 1.519, 15.04], [6.025, 8.697, 16.03], [4.163, 8.885, 15.164], [7.398, 1.921, 20.923], [3.516, 1.918, 22.387], [3.518, 5.421, 22.388], [0.711, 5.418, 22.443], [10.064, 7.169, 22.022], [4.823, 5.695, 18.271], [8.768, 7.104, 18.315], [3.56, 7.165, 20.432], [4.735, 8.923, 17.823], [10.249, 0.106, 16.769], [8.809, 3.668, 20.44], [7.399, 5.42, 20.925], [5.958, 8.922, 22.444], [3.5, 0.069, 18.249], [5.372, 6.651, 15.704], [2.098, 0.548, 13.7], [3.172, 6.641, 13.948], [2.787, 2.038, 14.813], [5.243, 0.81, 12.594], [1.351, 5.708, 13.08], [0.713, 5.178, 14.876], [8.543, 3.884, 14.702], [9.584, 10.227, 13.569], [2.47, 0.64, 16.478], [7.203, 8.499, 14.423], [5.347, 5.43, 13.965]]}, "run_times": ["melt and quench of 2 cells with the learned potential PET-MAD, 64 runs (155 atoms): 2,011 to 4,575 s each on 4 vCPUs (AMD EPYC, Intel Xeon).", "r²SCAN relaxation, 128 runs (155 atoms): 317 to 1,698 s each on 16 vCPUs (AMD EPYC, Intel Xeon).", "HSE06 single point, 4 runs (155 atoms): 602 to 861 s each on 16 vCPUs (AMD EPYC)."]}